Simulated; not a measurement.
{"fragment": "Rh(cyclo[C(CHCH3)CHCHCHCH])", "formula": "RhC7H8", "face": "Rh(111)", "about": "Part of a network of reactions for the thermal atomic layer deposition of Rh on itself. The slab was cut from the crystal at rev-vdW-DF2's lattice (a = 3.811 Å), and is 6.6 Å thick, with its lowest 50% of atoms held. In rev-vdW-DF2's tests of this slab with Cl, CO and an adatom, a finer k-mesh than the energies' moved an energy of adsorption by up to 0.01 eV (0.6%), a wider cell (where the site was the same) by 0.04 eV (2.1%), and more held layers by 0.06 eV (3.0%), where the percentages are of those energies' mean size. The clean slab has no moment in rev-vdW-DF2, but r²SCAN+rVV10 has a magnetic state that is 3 meV an atom lower, which isn't used.", "method": "Plane-wave PAW DFT. rev-vdW-DF2 made the structures and vibrations, from starts that learned potentials proposed, and r²SCAN+rVV10, optB88-vdW and RPBE are single points on those structures. optB88-vdW is close kin to rev-vdW-DF2, so their agreement shows little, and RPBE has no dispersion, so it binds large fragments too weakly. A star marks what is adsorbed. Each fragment is alone in its cell on a clean face, where a film that grows is crowded and rough. Energies are electronic, with no zero-point energy unless they say so. The slab is Rh64, with its lowest 32 atoms held, in a cell of 1.01 nm² by 25 Å, with a dipole correction. Its k-mesh is 2×2 shifted for structures and 3×3 shifted for energies, which are extrapolated from a Gaussian smearing of 0.2 eV. Each energy had a search for lower electronic states. rev-vdW-DF2's also tested for a magnet, and the other methods have spin only where it found one. Free molecules and solids were relaxed in rev-vdW-DF2 too, in cells and meshes of their own, and each method has one cutoff for them and the slab. Atoms count as bonded within 1.22 times the sum of their covalent radii plus 0.1 Å, and hollows of different stacking aren't told apart. Wavenumbers are with the slab held still, so by the reduced mass the stretch of a bond to one of its atoms is too low, by up to about half where that atom is much the lighter.", "search": "The learned potential PET-MAD relaxed 112 starts, which were made by docking it at random sites. It then tried 96 changes to the lowest. Another learned potential relaxed 144 more starts. DFT relaxed 5 of the proposed structures.", "known_errors": ["Against 9 binding energies of H, O and small molecules on Ru, Rh and Ir, derived from measurements, the mean absolute error was 0.33 eV (29% of the mean size) in rev-vdW-DF2, 0.49 (43%) in r²SCAN+rVV10, 0.33 (29%) in optB88-vdW and 0.29 (25%) in RPBE. In rev-vdW-DF2, all of them were too strong. RPBE's error is mostly that of NH₃ and two alkanes, which it binds too weakly or not at all. In rev-vdW-DF2, 7 differences between them of over 0.2 eV (0.61 on average) were 25% off, and 100% had the right sign. So rev-vdW-DF2 missed our pass mark (0.2 eV and 25%, with differences under 50% off and 85% right in sign). Trends between faces are barely tested. No measured case had a halogen, a precursor or a large ligand, or was on Mo or a compound.", "In all 26 whole reactions that were checked against tabulated enthalpies (of metal halides, carbonyls and RuO₄), all four methods put the way from the gaseous precursor to the film too far uphill, by a mean 1.6 to 1.9 eV a molecule (47% to 57% of the mean size). Their spread doesn't show this error, and how it's shared among the steps is unknown.", "A random 75 early fragments were searched again, about three times as hard and from another seed. In rev-vdW-DF2 that found a state over 0.1 eV lower (3% of a mean formation energy) in 6 of them, by at most 0.8 eV. The larger ones among them had had about 50 to 65 starts on PET-MAD, where later ones have 112."], "first_starts_that_became_something_else_on_PET-MAD": {"RhH([CH3][C]1[CH]2[CH][C][CH][CH]12)*": 1}, "formation_energy_eV": {"reaction": "Rh(solid) + 7 CH4(g) → Rh(cyclo[C(CHCH3)CHCHCHCH])* + 10 H2(g)", "rev-vdW-DF2": 6.2, "r²SCAN+rVV10": 6.78, "optB88-vdW": 6.26, "RPBE": 8.73, "range": "2.53 eV, 36% of their mean size (0.58 eV without RPBE)", "signs": "agree"}, "in_rev-vdW-DF2": {"bonded": "Rh to 3 Rh; C to 1 Rh (×5)", "bonds_to_the_slab_Å": {"Rh1–Rh(s)": [2.47, 2.51, 2.69], "C8–Rh(s)": [2.26], "C9–Rh(s)": [2.11], "C11–Rh(s)": [2.2], "C13–Rh(s)": [2.17], "C15–Rh(s)": [2.16]}, "own_bonds_Å": {"Rh1–C2": 2.35, "Rh1–H3": 1.91, "C2–H3": 1.17, "Rh1–C6": 2.05, "C2–C6": 1.51, "C6–C8": 1.48, "C8–C9": 1.49, "C9–C11": 1.48, "C11–C13": 1.44, "C8–C15": 1.45, "C13–C15": 1.48}, "bader_charge_e": -0.1, "bader_charges_e": {"Rh1": 0.1, "C2": -0.03, "C6": -0.06, "C8": -0.06, "C9": -0.09, "C11": -0.09, "C13": -0.09, "C15": -0.09}, "work_function_eV": {"clean": 5.43, "with_it": 3.98}, "d_band_centre_of_the_bonded_atoms_when_clean_eV": -1.77, "largest_move_of_a_slab_atom_Å": 0.2, "wavenumbers_cm-1": "61 85 104 111 168 174 215 232 280 309 344 386 469 494 580 612 632 749 773 788 813 846 860 883 948 952 963 1008 1027 1029 1122 1177 1232 1278 1293 1311 1344 1368 1399 1497 2323 2952 2979 3021 3046 3068 3073 3084", "poses_and_their_eV_above_it_on_the_structures_mesh": [["Rh to 3 Rh; C to 1 Rh (×5)", 0.0], ["Rh to 3 Rh; C to 1 Rh (×5)", 0.02], ["Rh to 4 Rh; C to 1 Rh (×5)", 0.19], ["Rh to 4 Rh; C to 1 Rh (×4)", 0.21]], "structure_Å": "Rh1 0.00 0.00 2.00; C2 -1.09 -0.89 3.88; H3 0.02 -1.07 3.58; H4 -1.49 -1.91 3.93; H5 -1.01 -0.45 4.88; C6 -1.83 0.01 2.92; H7 -1.96 1.04 3.27; C8 -3.07 -0.47 2.26; C9 -4.25 0.43 2.11; H10 -4.26 1.38 2.66; C11 -5.44 -0.44 2.15; H12 -6.41 -0.09 2.51; C13 -5.02 -1.81 2.19; H14 -5.62 -2.63 2.59; C15 -3.54 -1.84 2.21; H16 -3.00 -2.69 2.61; Rh(s) 1.13 1.02 0.01; Rh(s) -1.53 0.98 0.02; Rh(s) -0.22 -1.42 0.00; Rh(s) -2.90 -1.38 0.20; Rh(s) -4.25 0.99 0.08; Rh(s) -5.63 -1.37 0.16"}, "run_times": ["a search for a fragment's poses with the learned potential PET-MAD (80 atoms): 722 s on 16 vCPUs (AMD EPYC).", "relaxations with a learned potential, and not DFT (80 atoms): 21 s on one shared H100.", "rev-vdW-DF2 relaxation of a slab, 6 runs (64 to 80 atoms): 27 to 305 s each on 16 vCPUs (AMD EPYC, Intel Xeon).", "rev-vdW-DF2 single point on a slab, with a search for lower electronic states, 3 runs (64 to 80 atoms): 18 to 900 s each on 16 vCPUs (AMD EPYC, Intel Xeon).", "r²SCAN+rVV10 single point on a slab, with a search for lower electronic states, 2 runs (64 to 80 atoms): 101 to 155 s each on 16 vCPUs (AMD EPYC).", "optB88-vdW single point on a slab, with a search for lower electronic states, 2 runs (64 to 80 atoms): 40 to 56 s each on 16 vCPUs (AMD EPYC).", "RPBE single point on a slab, with a search for lower electronic states, 2 runs (64 to 80 atoms): 29 to 195 s each on 16 vCPUs (AMD EPYC, Intel Xeon).", "rev-vdW-DF2 force constants of an adsorbate by finite differences in the DFT code, 3 runs (80 atoms): 415 to 485 s each on 16 vCPUs (AMD EPYC)."]}